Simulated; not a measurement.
{"formula": "Y2MnCrO6", "space_group": "P2_1/c", "property": "Bader charges", "method": {"name": "r²SCAN+U (U = 1.7 eV on Mn and 1 eV on Cr), with Bader's analysis of the density", "program": "our DFT code", "known_error": "In our tests on over 100 crystals, our DFT code's and VASP's mean charges of an element differed by 0.01 e in the median, and by about 0.3 e at most, in perchlorates, where our DFT code's match a calculation with all the electrons."}, "notes": ["A Bader charge is not an oxidation state: in a salt it's usually smaller, and in an alloy it also counts how the atoms share the space.", "Our own script averages the atoms' charges, and gives any maximum of the density on a bond between two like atoms of a non-metal or metalloid to those atoms.", "The remaining notes are on the crystal's structure and ground state.", "In our tests on oxides, the gap in r²SCAN with a U missed measured ones by 0.5 eV on average, and was about as often too wide as too narrow.", "r²SCAN+U can choose the wrong magnetic order, or give one to a crystal that really has none."], "values": {"mean_charges_e": {"Y": 2.24, "Mn": 1.8, "Cr": 1.85, "O": -1.35}, "mean_basin_volumes_Å3": {"Y": 12.0, "Mn": 7.5, "Cr": 7.6, "O": 12.1}}, "structure": {"cell": {"a": 7.511, "b": 5.257, "c": 5.641, "beta": 90.42}, "sites": [["Y", "4e", 0.2503, 0.0184, 0.4263], ["Mn", "2a", 0, 0, 0], ["Cr", "2b", 0.5, 0, 0], ["O", "4e", 0.0549, 0.203, 0.6792], ["O", "4e", 0.2506, 0.6108, 0.5373], ["O", "4e", 0.4448, 0.193, 0.698]], "relaxed_in": "r²SCAN+U (U = 1.7 eV on Mn and 1 eV on Cr)", "starting_structure": "a calculated one from the Materials Project"}, "ground_state": {"method": "r²SCAN+U", "program": "our DFT code", "energy_above_hull_meV_per_atom": 9, "magnetic_order": "antiferromagnetic"}, "run_times": {"this_property": ["Our DFT code, r²SCAN+U single point with Bader charges (40 atoms, 96 k-points, spin-polarised): 1.9 min on 16 vCPUs (AMD EPYC)."]}}